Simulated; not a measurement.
{"formula": "BAs", "crystal": "BAs", "space_group": "F-43m", "property": "how much a point defect lowers the lattice thermal conductivity", "of": {"defect": "Co between the atoms", "charge": 1, "unpaired_electrons": 2, "masses_amu": {"Co": 58.9}, "1e20_per_cm3_as_percent_of_the_atoms": 0.14}, "series": ["Defects between the atoms in BAs, at a charge of +1, as scatterers of heat", "Co between the atoms in BAs, at each charge, as a scatterer of heat", "Co between the atoms in different crystals, at a charge of +1, as a scatterer of heat"], "method": {"programs": "VASP 6.6.1 for the forces, phono3py 4.13 for three-phonon scattering and the Boltzmann equation, FourPhonon 1.3 for four-phonon scattering, and our own scripts for the sum over the three lowest branches, isotope scattering (by Tamura's formula), relaxations, force constants and T-matrix", "steps": ["The defect's spin and starting structure were taken from a separate search of ours in VASP, among several structures. By that search's energies in r²SCAN, set against HSE06's band edges, this is its stable charge for Fermi levels from 0 to 0.97 eV above the valence-band top, in a gap of 1.83 eV.", "It was relaxed in r²SCAN in supercells of 64 and 216 sites, and from r²SCAN's structure in HSE06 and in PBEsol in 64, each at that method's own lattice constants, in a uniform background charge, with its spin held. Since one k-point can distort a defect in the small supercell, r²SCAN relaxed it there with 4 symmetric ones, and the force that one alone then leaves was taken out of the other two methods' relaxations. Its distances and stretching constants are given for the large supercell in r²SCAN, and for the small one in the other two. ", "In each of those, force constants were calculated for the guest and its first neighbours, and for any far-moved or spin-bearing atoms and their neighbours, by moves of ±0.02 Å, with symmetry used for equivalent atoms. HSE06 and PBEsol take the change from the small supercell to the large one from r²SCAN. Further out, to about 9 Å, the change in the force constants comes from the defect's strain and the pure crystal's third-order constants.", "Each phonon's rate of scattering is the T-matrix's, which holds to all orders for one defect in an endless crystal (after Mingo and others, 2010). It's averaged over the defect's orientations, multiplied by the concentration, and added to the phonon's other rates. A rate that is given for a frequency is a weighted mean over the phonons within about 12% of it, each scaled to it as the fourth power (or within about 20% and as the square, for the pure crystal's). So near a sharp resonance it can be far from the rate at that very frequency. Mass and bonds interfere, so their separate parts don't add up to the whole. A resonance here is a frequency at which one scattering channel's phase shift rises through an odd multiple of π/2, where that channel scatters as strongly as it can. It may be sharp or very broad, and is counted only if the shift goes on by at least 0.1π before it falls back. The shifts are found with the crystal's spectrum smoothed over about 0.2% of its highest frequency, so a resonance that needs a sharper feature of that spectrum, such as a flat band's edge, isn't counted. In 200 tests on coarser grids of frequencies and wavevectors, 96% gave the same result within 3%. In the others the lowest resonance moved by up to 60%, or was found on only one grid.", "The pure crystal was relaxed in each method, at 0 K and with no thermal expansion. HSE06's was relaxed in r²SCAN with the hybrid's change in the forces and stress added, as found in a supercell of 64 atoms.", "Its harmonic force constants come from moving each atom by ±0.02 Å, in r²SCAN in a supercell of 216 atoms. HSE06's and PBEsol's are those, plus the method's own difference from r²SCAN in 64 atoms. Each supercell has one k-point, away from Γ, and a cutoff of 420 eV. The dipoles' long-range part has VASP's Born charges in PBEsol, and the electronic permittivity in r²SCAN from our DFT code.", "Its third- and fourth-order constants were fitted to the forces in small, randomly shaken supercells, in r²SCAN and in PBEsol. HSE06 has no fit of its own. It takes r²SCAN's, with the third order multiplied by 1.04, the ratio of the two methods' cubic forces in one shaken supercell.", "The conductivity is the lattice's alone, with three-phonon, four-phonon and natural isotope scattering, and is a mean over directions unless one is named. Relaxation times were summed over a mesh of 29,791 wavevectors, except in the three lowest branches, which our own script summed over 6,000 distinct ones that crowd towards Γ. There the three- and four-phonon rates are interpolated, with the three-phonon ones near Γ calculated on meshes two and four times as fine. For longer waves than were calculated, both are taken to fall as the square of the frequency. What the full solution of the Boltzmann equation adds to the relaxation times' result was taken from a mesh of 9,261 wavevectors, and the tunnelling between branches was added."], "known_error": "This method missed our pass mark against measurements at 300 K. For 11 impurities that give few free carriers, r²SCAN's added thermal resistivity is typically off by a factor of 1.6, either way, where the mark was 1.5. The worst three are off by 2.5 to 3, and the conductivity itself typically by 22%. Of 21 pairs of their samples that differ clearly, 15 are in the right order. A twelfth impurity gave no result. No interstitial is in that check. It's much worse for dopants that give free carriers. For five in Si, 3C-SiC and GaN, the measured added resistivity is typically four times r²SCAN's, and can be far more, probably because the carriers' own scattering is left out. So these values aren't those of a crystal with that many free carriers. The change in the force constants is cut off beyond the nearest atoms, in every method alike. Against r²SCAN's own forces for a frozen sound wave, on ten dopants, that put the bonds' part of the scattering off by about 10% in the middle of the acoustic band, and by a typical factor of 1.5 (2.7 at worst) at the lowest frequencies tested, either way. Against published calculations of 12 defects, r²SCAN's added resistivity is within 40% for nine. For three shallow dopants it's about two to four times smaller than theirs, which we haven't explained."}, "results": {"r²SCAN": {"mean_conductivity_at_300_K_without_free_carriers_W_per_m_K": {"pure": 1450, "1e17 per cm³": 1410, "1e18 per cm³": 1140, "1e19 per cm³": 488, "1e20 per cm³": 143, "1e21 per cm³": 54.9}, "defects_per_cm3_that_lower_it_by": {"a tenth": 4e+17, "half": 4.4e+18}, "with_1e20_defects_per_cm3": {"fall_at_300_K_percent": 90, "added_thermal_resistivity_at_300_K_m_K_per_kW": 6.3, "conductivity_at_300_K_with_part_of_the_scattering_W_per_m_K": {"the change of the bonds alone, as if the guest had no mass": 179}, "other_conductivities_W_per_m_K": {"at 200 K": {"pure": 2620, "with_defects": 202}, "at 400 K": {"pure": 882, "with_defects": 117}, "at 600 K": {"pure": 435, "with_defects": 91.5}, "with boundaries that limit free paths to 20 nm, at 300 K": {"pure": 24.7, "with_defects": 17.6}, "with boundaries that limit free paths to 100 nm, at 300 K": {"pure": 111, "with_defects": 43.8}, "with boundaries that limit free paths to 1000 nm, at 300 K": {"pure": 617, "with_defects": 84.9}}, "below_which_half_of_the_heat_is_carried_by_relaxation_times_at_300_K": {"frequency_THz": {"pure": 5.7}, "free_path_nm": {"pure": 870}}, "mean_scattering_rates_of_phonons_at_300_K_per_ns": {"1.5 THz": {"by_the_defects": 0.22, "by_their_bonds_alone": 0.061, "in_the_pure_crystal": 3.8}, "2 THz": {"by_the_defects": 0.83, "by_their_bonds_alone": 0.22, "in_the_pure_crystal": 7.9}, "3 THz": {"by_the_defects": 7.2, "by_their_bonds_alone": 1.7, "in_the_pure_crystal": 8.1}, "4 THz": {"by_the_defects": 72, "by_their_bonds_alone": 17, "in_the_pure_crystal": 4.7}, "6 THz": {"by_the_defects": 85, "by_their_bonds_alone": 74, "in_the_pure_crystal": 3.8}, "8 THz": {"by_the_defects": 45, "by_their_bonds_alone": 68, "in_the_pure_crystal": 9.2}}}, "lowest_resonance": {"frequency_THz": 4.4}, "the_guest's_neighbours": [{"to": "4 B", "distance_Å": 2.13, "stretching_constant_eV_per_Å2": 3.3}, {"to": "6 As", "distance_Å": 2.48, "stretching_constant_eV_per_Å2": 4.2}], "principal_stiffnesses_against_moving_that_atom_alone_eV_per_Å2": {"Co": [9.0, 9.0, 9.0]}}, "HSE06": {"mean_conductivity_at_300_K_without_free_carriers_W_per_m_K": {"pure": 1620, "1e17 per cm³": 1570, "1e18 per cm³": 1250, "1e19 per cm³": 513, "1e20 per cm³": 149, "1e21 per cm³": 56.9}, "defects_per_cm3_that_lower_it_by": {"a tenth": 3.5e+17, "half": 3.9e+18}, "with_1e20_defects_per_cm3": {"fall_at_300_K_percent": 91, "added_thermal_resistivity_at_300_K_m_K_per_kW": 6.1, "conductivity_at_300_K_with_part_of_the_scattering_W_per_m_K": {"the change of the bonds alone, as if the guest had no mass": 197}, "other_conductivities_W_per_m_K": {"at 200 K": {"pure": 2810, "with_defects": 214}, "at 400 K": {"pure": 1010, "with_defects": 122}, "at 600 K": {"pure": 505, "with_defects": 96.1}, "with boundaries that limit free paths to 20 nm, at 300 K": {"pure": 25.3, "with_defects": 17.7}, "with boundaries that limit free paths to 100 nm, at 300 K": {"pure": 114, "with_defects": 43.6}, "with boundaries that limit free paths to 1000 nm, at 300 K": {"pure": 657, "with_defects": 86.6}}, "below_which_half_of_the_heat_is_carried_by_relaxation_times_at_300_K": {"frequency_THz": {"pure": 5.8}, "free_path_nm": {"pure": 960}}, "mean_scattering_rates_of_phonons_at_300_K_per_ns": {"1.5 THz": {"by_the_defects": 0.22, "by_their_bonds_alone": 0.068, "in_the_pure_crystal": 3.2}, "2 THz": {"by_the_defects": 0.79, "by_their_bonds_alone": 0.23, "in_the_pure_crystal": 6.8}, "3 THz": {"by_the_defects": 6.2, "by_their_bonds_alone": 1.6, "in_the_pure_crystal": 7.6}, "4 THz": {"by_the_defects": 45, "by_their_bonds_alone": 12, "in_the_pure_crystal": 4.7}, "6 THz": {"by_the_defects": 88, "by_their_bonds_alone": 70, "in_the_pure_crystal": 3.5}, "8 THz": {"by_the_defects": 60, "by_their_bonds_alone": 71, "in_the_pure_crystal": 8.4}}}, "lowest_resonance": {"frequency_THz": 4.7}, "the_guest's_neighbours": [{"to": "4 B", "distance_Å": 2.12, "stretching_constant_eV_per_Å2": 3.4}, {"to": "6 As", "distance_Å": 2.47, "stretching_constant_eV_per_Å2": 4.8}], "principal_stiffnesses_against_moving_that_atom_alone_eV_per_Å2": {"Co": [10.2, 10.2, 10.2]}}, "PBEsol": {"mean_conductivity_at_300_K_without_free_carriers_W_per_m_K": {"pure": 1250, "1e17 per cm³": 1220, "1e18 per cm³": 1030, "1e19 per cm³": 474, "1e20 per cm³": 145, "1e21 per cm³": 57.1}, "defects_per_cm3_that_lower_it_by": {"a tenth": 5e+17, "half": 5.5e+18}, "with_1e20_defects_per_cm3": {"fall_at_300_K_percent": 88, "added_thermal_resistivity_at_300_K_m_K_per_kW": 6.1, "conductivity_at_300_K_with_part_of_the_scattering_W_per_m_K": {"the change of the bonds alone, as if the guest had no mass": 169}, "other_conductivities_W_per_m_K": {"at 200 K": {"pure": 2250, "with_defects": 208}, "at 400 K": {"pure": 770, "with_defects": 118}, "at 600 K": {"pure": 382, "with_defects": 91.2}, "with boundaries that limit free paths to 20 nm, at 300 K": {"pure": 24.3, "with_defects": 17.5}, "with boundaries that limit free paths to 100 nm, at 300 K": {"pure": 108, "with_defects": 44.0}, "with boundaries that limit free paths to 1000 nm, at 300 K": {"pure": 569, "with_defects": 85.3}}, "below_which_half_of_the_heat_is_carried_by_relaxation_times_at_300_K": {"frequency_THz": {"pure": 5.4}, "free_path_nm": {"pure": 840}}, "mean_scattering_rates_of_phonons_at_300_K_per_ns": {"1.5 THz": {"by_the_defects": 0.22, "by_their_bonds_alone": 0.035, "in_the_pure_crystal": 3.5}, "2 THz": {"by_the_defects": 0.86, "by_their_bonds_alone": 0.15, "in_the_pure_crystal": 7.3}, "3 THz": {"by_the_defects": 9.6, "by_their_bonds_alone": 2.1, "in_the_pure_crystal": 6.9}, "4 THz": {"by_the_defects": 110, "by_their_bonds_alone": 45, "in_the_pure_crystal": 4.9}, "6 THz": {"by_the_defects": 84, "by_their_bonds_alone": 71, "in_the_pure_crystal": 4.0}, "8 THz": {"by_the_defects": 30, "by_their_bonds_alone": 60, "in_the_pure_crystal": 11}}}, "lowest_resonance": {"frequency_THz": 4.0}, "the_guest's_neighbours": [{"to": "4 B", "distance_Å": 2.12, "stretching_constant_eV_per_Å2": 3.4}, {"to": "6 As", "distance_Å": 2.46, "stretching_constant_eV_per_Å2": 3.9}], "principal_stiffnesses_against_moving_that_atom_alone_eV_per_Å2": {"Co": [8.0, 8.0, 8.0]}}}, "agreement": "At 300 K, 1e20 of these defects per cm³ lower the mean conductivity by 90% in r²SCAN, 91% in HSE06 and 88% in PBEsol. So the methods agree closely on the added resistivity, whose largest value is 1.04 times the smallest. The lowest resonance is at 4.4 THz in r²SCAN, 4.7 THz in HSE06 and 4.0 THz in PBEsol.", "structure": {"host": {"cell_in_Å": {"r²SCAN": {"a": 4.787}, "HSE06": {"a": 4.768}, "PBEsol": {"a": 4.778}}, "sites_in_r²SCAN": [["B", "4a", 0.0, 0.0, 0.0], ["As", "4c", 0.25, 0.25, 0.25]], "starting_structure": "a measured one from the Crystallography Open Database"}, "the_guest's_place_in_r²SCAN_as_fractions_of_the_cell": [0.249, 0.249, 0.751], "nearby_atoms_in_r²SCAN_in_Å_from_the_guest_with_x_along_a_and_y_in_the_plane_of_a_and_b": [["Co", 0.0, 0.0, 0.0], ["B", -1.23, -1.23, 1.23], ["B", 1.23, 1.23, 1.22], ["B", -1.22, 1.23, -1.23], ["B", 1.23, -1.22, -1.23], ["As", 0.0, 0.0, 2.48], ["As", -2.48, 0.0, 0.0], ["As", 0.0, 2.48, 0.0], ["As", 0.0, -2.48, 0.0], ["As", 2.48, 0.0, 0.0], ["As", 0.0, 0.0, -2.48]]}, "notes": {"on all the methods": ["These values are for this defect alone, spread at random, with no clusters or precipitates. The higher concentrations may be far more than the crystal can dissolve.", "A charged defect comes with free carriers or with other defects that balance its charge, and their own scattering is left out, as is any heat that carriers conduct. For a shallow dopant, the free carriers can scatter more than the dopant does.", "Scattering by the defect's spin, or by its hopping between equivalent distortions, is left out.", "Spin–orbit coupling is left out.", "In r²SCAN, the added resistivity at 1e20 per cm³ changes by 4.1% without the finest mesh of wavevectors, by relaxation times.", "In the small supercell, one k-point leaves a force of up to 0.10 eV/Å in r²SCAN on the structure that was relaxed with several. So the defect feels its periodic images strongly there, and the other methods' differences from r²SCAN are less sure.", "The pure crystal's own force constants and scattering rates were calculated once beforehand, in 80 core-hours, which the runs below leave out.", "VASP prints its BRMIX warning once in a charged cell's first, rough run, since that starts from neutral atoms' density. That one is harmless."]}, "run_times": ["r²SCAN relaxation in VASP, 2 runs (65 to 217 atoms): 518 to 784 s each on 32 vCPUs (AMD EPYC, Intel Xeon).", "r²SCAN relaxation in VASP (65 atoms): 78 s on 16 vCPUs (AMD EPYC).", "r²SCAN force constants in VASP (65 atoms): 900 s on 16 vCPUs (AMD EPYC).", "the change in the force constants, and the supercell's stability, 4 runs: 1 to 2 s each on 4 vCPUs (AMD EPYC).", "r²SCAN force constants in VASP, 3 runs (217 atoms): 1,433 to 2,008 s each on 32 vCPUs (AMD EPYC).", "the T-matrix, and the Boltzmann equation in phono3py, 3 runs: 271 to 351 s each on 16 vCPUs (AMD EPYC, Intel Xeon).", "the scattering's phase shifts, for any resonances, 3 runs: 79 to 97 s each on 16 vCPUs (AMD EPYC).", "HSE06 relaxation in VASP (65 atoms): 451 s on 16 vCPUs (AMD EPYC).", "HSE06 single point, with the orbitals' phases, in VASP (65 atoms): 273 s on 16 vCPUs (Intel Xeon).", "HSE06 force constants in VASP, 2 runs (65 atoms): 1,498 to 3,059 s each on 16 vCPUs (Intel Xeon).", "PBEsol relaxation in VASP (65 atoms): 79 s on 16 vCPUs (Intel Xeon).", "PBEsol force constants in VASP (65 atoms): 473 s on 16 vCPUs (AMD EPYC)."]}